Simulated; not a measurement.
{"step": "CCCHCHCHCC* → CCHCHCHCC* + C*", "face": "Rh(100)", "about": "Part of a network of reactions for the thermal atomic layer deposition of Rh on itself. The slab was cut from the crystal at rev-vdW-DF2's lattice (a = 3.811 Å), and is 7.6 Å thick, with its lowest 60% of atoms held. In rev-vdW-DF2 its surface energy is 14% above that of the lowest face that was tried, (111). In rev-vdW-DF2's tests of this slab with Cl, CO and an adatom, a finer k-mesh than the energies' moved an energy of adsorption by up to 0.01 eV (0.6%), a wider cell (where the site was the same) by 0.007 eV (0.4%), and more held layers by 0.02 eV (1.1%), where the percentages are of those energies' mean size.", "method": "Plane-wave PAW DFT in our DFT code. rev-vdW-DF2 made the structures and vibrations, from starts that learned potentials proposed, and r²SCAN+rVV10, optB88-vdW and RPBE are single points on those structures. optB88-vdW is close kin to rev-vdW-DF2, so their agreement shows little, and RPBE has no dispersion, so it binds large fragments too weakly. A star marks what is adsorbed. Each fragment is alone in its cell on a clean face, where a film that grows is crowded and rough. Energies are electronic, with no zero-point energy unless they say so. The slab is Rh80, with its lowest 48 atoms held, in a cell of 1.16 nm² by 25 Å, with a dipole correction. Its k-mesh is 2×2 shifted for structures and 3×3 for energies, which are extrapolated from a Gaussian smearing of 0.2 eV. Each energy had a search for lower electronic states. rev-vdW-DF2's also tested for a magnet, and the other methods have spin only where it found one. Wavenumbers are with the slab held still, so by the reduced mass the stretch of a bond to one of its atoms is too low, by up to about half where that atom is much the lighter. Reactants and products are each at their lowest found, and apart, from runs that aren't among those timed here. Atoms count as bonded within 1.22 times the sum of their covalent radii plus 0.1 Å, and hollows of different stacking aren't told apart.", "search": "The learned potential PET-MAD began 18 scans and 40 guesses with the bonds half made, and refined the lowest, which it also tried at 24 other places. Another learned potential climbed from 32 copies of the lowest tops. A second search began from a low pose of CCCHCHCHCC* that DFT had relaxed, and DFT also tried pulling that apart. DFT tried 4 of the lowest paths, and a lower one may exist. Moves between sites and conformers are taken to be faster than the step. One calculator jumped between all these structures, which is the likely cause of any warning on its trajectory's energy.", "known_errors": ["Against 15 barriers of small molecules on Ru, Rh, Ir and NiAl, derived from measurements (three are those of functionals that match molecular beams, one of them RPBE), the mean absolute error was 0.41 eV (46% of the mean size) in rev-vdW-DF2, 0.50 (55%) in r²SCAN+rVV10, 0.35 (39%) in optB88-vdW and 0.16 (18%) in RPBE. On average rev-vdW-DF2 put the 7 from the gas 0.56 eV (77%) too low, the 5 splittings on the surface 0.29 eV (31%) too low and the 3 recombinations 0.28 eV (22%) too high. In rev-vdW-DF2, 29 differences between them of over 0.2 eV (0.87 on average) were 58% off, and 86% had the right sign. So rev-vdW-DF2 missed our pass mark (0.2 eV and 25%, with differences under 50% off and 85% right in sign). RPBE met it. Trends between faces are barely tested. No measured case had a halogen, a precursor or a large ligand, or was on Mo or a silicide.", "A random 162 steps were searched again on PET-MAD alone, about three times as hard and from another seed. In rev-vdW-DF2 its top was over 0.1 eV lower (about 14% of a typical barrier) in 24, and that much higher in 11. Only 10 of the lower ones were converged saddles that lead to the products, and those were at most 0.5 eV lower.", "As a test of the program alone, VASP made r²SCAN+rVV10 single points on the same structures for 1099 steps of smaller fragments without spin. Its barriers differed from our DFT code's by a mean 0.004 eV (0.6% of their mean size), and by at most 0.03."], "outcome": "The top is a saddle that was converged on DFT's forces, with a negative curvature along its mode. DFT relaxations from its two sides gave the structures before and after it. Those could stop at 0.05 eV/Å, so either may be a shelf and no true minimum.", "top_above_the_reactants_eV": {"rev-vdW-DF2": 1.48, "r²SCAN+rVV10": 1.61, "optB88-vdW": 1.43, "RPBE": 1.08, "range": "0.53 eV, 38% of their mean size (0.18 eV without RPBE)"}, "reaction_energy_eV": {"rev-vdW-DF2": -0.51, "r²SCAN+rVV10": -0.55, "optB88-vdW": -0.46, "RPBE": -0.69, "range": "0.23 eV, 42% of their mean size (0.09 eV without RPBE)", "signs": "agree"}, "rates": {"about": "By transition-state theory, at kT/h over the highest in free energy of the top and the two sides, with no tunnelling, diffusion or count of equivalent paths. Where two fragments meet, a constant is per site, and is to be multiplied by both coverages. The adsorbate's atoms vibrate harmonically on a rigid slab, with imaginary modes and those under 50 cm⁻¹ raised to that, which understates the entropy of what is loosely bound.", "°C": [200, 300, 400], "forward": {"rev-vdW-DF2_zero_point_change_to_the_top_eV": -0.05, "rev-vdW-DF2_prefactor_over_the_top_at_300_°C_per_s": "5.7e+13", "log10_rate_constant_per_s": {"rev-vdW-DF2": [-1.5, 1.2, 3.1], "r²SCAN+rVV10": [-3.0, 0.0, 2.1], "optB88-vdW": [-1.0, 1.6, 3.5], "RPBE": [2.7, 4.7, 6.1], "range": [5.7, 4.7, 4.0], "range_without_RPBE": [2.0, 1.6, 1.4]}}, "backward": {"rev-vdW-DF2_zero_point_change_to_the_top_eV": 0.01, "rev-vdW-DF2_prefactor_over_the_top_at_300_°C_per_s": "1.1e+13", "log10_rate_constant_per_s": {"rev-vdW-DF2": [-8.3, -4.6, -1.9], "r²SCAN+rVV10": [-10.1, -6.0, -3.2], "optB88-vdW": [-7.3, -3.7, -1.2], "RPBE": [-5.9, -2.6, -0.3], "range": [4.2, 3.4, 2.9], "range_without_RPBE": [2.8, 2.3, 2.0]}}}, "in_rev-vdW-DF2": {"apart": {"CCCHCHCHCC*": "C to 4 Rh (×2); C to 2 Rh (×2); C to 1 Rh (×3)", "C*": "C to 5 Rh", "CCHCHCHCC*": "C to 4 Rh (×2); C to 2 Rh; C to 1 Rh"}, "along_the_path": {"before": {"eV_against_the_top_on_the_structures_mesh": -1.11, "parting_C9–C10_Å": 1.38, "bonded": "C to 4 Rh (×2); C to 2 Rh (×2)"}, "top": {"eV_against_the_top_on_the_structures_mesh": 0.0, "parting_C9–C10_Å": 1.91, "bonded": "C to 4 Rh; C to 2 Rh (×2); C to 5 Rh"}, "after": {"eV_against_the_top_on_the_structures_mesh": -0.98, "parting_C9–C10_Å": 2.92, "bonded": "C to 4 Rh; C to 2 Rh; C to 1 Rh; C to 3 Rh; C to 5 Rh"}}, "at_the_top": {"bonds_to_the_slab_Å": {"C1–Rh(s)": [1.93, 2.02, 2.29, 2.4], "C2–Rh(s)": [2.05, 2.34], "C9–Rh(s)": [1.93, 1.98], "C10–Rh(s)": [1.93, 1.97, 2.07, 2.07, 2.14]}, "own_bonds_Å": {"C1–C2": 1.37, "C2–C3": 1.4, "C3–C5": 1.39, "C5–C7": 1.41, "C7–C9": 1.38, "C9–C10": 1.91}, "bader_charge_e": -1.02, "bader_charges_e": {"C1": -0.33, "C2": -0.22, "C3": 0.04, "C5": 0.02, "C7": 0.01, "C9": -0.23, "C10": -0.48}, "work_function_eV": {"clean": 5.37, "with_it": 4.75}, "d_band_centre_of_the_bonded_atoms_when_clean_eV": -1.77, "largest_move_of_a_slab_atom_Å": 0.41, "wavenumbers_cm-1": "339i 65 148 176 221 280 313 358 391 427 494 520 525 586 616 698 789 825 933 965 1070 1164 1205 1328 1378 1484 1547 3060 3063 3090", "structure_Å": "C1 0.00 0.00 1.06; C2 -1.08 0.21 1.86; C3 -1.48 0.04 3.19; H4 -0.85 -0.58 3.83; C5 -2.61 0.66 3.73; H6 -2.84 0.49 4.78; C7 -3.50 1.44 2.98; H8 -4.41 1.82 3.45; C9 -3.33 1.62 1.62; C10 -3.15 3.01 0.31; Rh(s) -1.78 1.46 0.40; Rh(s) -1.69 -1.20 0.10; Rh(s) 0.96 1.48 0.08; Rh(s) 1.07 -1.26 0.06; Rh(s) -4.54 1.49 0.12; Rh(s) -3.06 2.85 -1.82; Rh(s) -1.66 4.27 0.10; Rh(s) -4.54 4.34 0.15"}}, "run_times": ["a search for a fragment's poses with the learned potential PET-MAD (90 atoms): 996 s on 16 vCPUs (AMD EPYC).", "a search for a step's saddles with the learned potential PET-MAD, 2 runs (90 atoms): 1,149 to 1,400 s each on 16 vCPUs (AMD EPYC).", "rev-vdW-DF2 search for a saddle and its ends in our DFT code, with the learned potential PET-MAD choosing the steps, 4 runs (90 atoms): 551 to 3,534 s each on 16 vCPUs (AMD EPYC, Intel Xeon).", "rev-vdW-DF2 relaxation of a slab in our DFT code (80 atoms): 67 s on 16 vCPUs (Intel Xeon).", "rev-vdW-DF2 single point on a slab in our DFT code, with a search for lower electronic states, 3 runs (80 to 90 atoms): 36 to 538 s each on 16 vCPUs (AMD EPYC).", "r²SCAN+rVV10 single point on a slab in our DFT code, with a search for lower electronic states, 2 runs (80 to 90 atoms): 157 to 604 s each on 16 vCPUs (AMD EPYC, Intel Xeon).", "optB88-vdW single point on a slab in our DFT code, with a search for lower electronic states, 2 runs (80 to 90 atoms): 72 to 129 s each on 16 vCPUs (AMD EPYC, Intel Xeon).", "RPBE single point on a slab in our DFT code, with a search for lower electronic states, 2 runs (80 to 90 atoms): 57 to 153 s each on 16 vCPUs (AMD EPYC, Intel Xeon).", "searches for saddles and their ends with a learned potential, and not DFT (90 atoms): 26 s on one shared H100.", "rev-vdW-DF2 force constants of an adsorbate by finite differences in our DFT code, 2 runs (90 atoms): 838 to 1,105 s each on 16 vCPUs (Intel Xeon)."]}